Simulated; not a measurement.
{"formula": "Ba2Mg12Zn7", "space_group": "P-6", "property": "electric field gradients and quadrupole couplings", "method": {"name": "r²SCAN", "program": "dft", "known_error": "In our tests on 74 crystals, 83 quadrupole couplings of various elements lay typically 10% from the measured ones, and within 25% four times in five, though small ones can be far off."}, "notes": ["The gradients are for atoms at rest. Vzz is the tensor's principal value of largest size. A coupling is the size of eQVzz/h, for the isotope's tabulated quadrupole moment Q (Stone, IAEA, INDC(NDS)-0833, 2021). A site's number counts its element's sites in the structure's order."], "caution": "Some of these results are doubtful; see the notes after them.", "values": {"sites": {"Ba1": {"Vzz_1e21_V_per_m2": -2.1, "asymmetry": 0.0, "isotope": "137Ba", "quadrupole_coupling_size_MHz": 12.0, "highest_NQR_line_MHz": 6.0}, "Ba2": {"Vzz_1e21_V_per_m2": -4.45, "asymmetry": 0.0, "isotope": "137Ba", "quadrupole_coupling_size_MHz": 25.4, "highest_NQR_line_MHz": 12.7}, "Mg1": {"Vzz_1e21_V_per_m2": -0.44, "asymmetry": 0.15, "isotope": "25Mg", "quadrupole_coupling_size_MHz": 2.12, "highest_NQR_line_MHz": 0.634}, "Mg2": {"Vzz_1e21_V_per_m2": -0.68, "asymmetry": 0.93, "isotope": "25Mg", "quadrupole_coupling_size_MHz": 3.29, "highest_NQR_line_MHz": 0.881}, "Mg3": {"Vzz_1e21_V_per_m2": -0.34, "asymmetry": 0.34, "isotope": "25Mg", "quadrupole_coupling_size_MHz": 1.62, "highest_NQR_line_MHz": 0.475}, "Mg4": {"Vzz_1e21_V_per_m2": 0.4, "asymmetry": 0.76, "isotope": "25Mg", "quadrupole_coupling_size_MHz": 1.91, "highest_NQR_line_MHz": 0.526}, "Zn1": {"Vzz_1e21_V_per_m2": -0.99, "asymmetry": 0.0, "Vzz_axis": "along c", "isotope": "67Zn", "quadrupole_coupling_size_MHz": 2.92, "highest_NQR_line_MHz": 0.877}, "Zn2": {"Vzz_1e21_V_per_m2": 2.49, "asymmetry": 0.98, "isotope": "67Zn", "quadrupole_coupling_size_MHz": 7.36, "highest_NQR_line_MHz": 1.95}, "Zn3": {"Vzz_1e21_V_per_m2": 1.79, "asymmetry": 0.79, "Vzz_axis": "at right angles to c (towards a neighbouring Mg)", "isotope": "67Zn", "quadrupole_coupling_size_MHz": 5.29, "highest_NQR_line_MHz": 1.45}}}, "structure": {"cell": {"a": 11.099, "c": 4.492}, "sites": [["Ba", "1a", 0, 0, 0], ["Ba", "1d", "1/3", "2/3", 0.5], ["Mg", "3j", 0.1033, 0.3818, 0], ["Mg", "3j", 0.3873, 0.2028, 0], ["Mg", "3k", 0.0408, 0.7544, 0.5], ["Mg", "3k", 0.5515, 0.1227, 0.5], ["Zn", "1e", "2/3", "1/3", 0], ["Zn", "3j", 0.0608, 0.6058, 0], ["Zn", "3k", 0.2583, 0.0363, 0.5]], "relaxed_in": "r²SCAN", "starting_structure": "a calculated one from the Alexandria database"}, "ground_state": {"method": "r²SCAN", "program": "dft", "energy_above_hull_meV_per_atom": 40, "magnetic_order": "none"}, "notes_on_the_results": {"notes": ["At Zn1, a coarser mesh of k-points changes the gradient by 12%.", "At Zn2, a coarser mesh of k-points changes the gradient by 9%.", "At Zn3, a coarser mesh of k-points changes the gradient by 16%.", "At Ba1, Ba2, Mg1, Mg2, Mg3 and Mg4, a coarser mesh of k-points may change the gradient by up to a quarter, or by 0.04 × 10²¹ V/m² where it is small.", "Where the asymmetry is near 1, Vzz's sign and axis say little."]}, "run_times": {"this_property": ["r²SCAN single point with electric field gradients, 2 runs (21 atoms): 16 s (275 k-points) and 46 s (504 k-points) on 16 vCPUs (AMD EPYC)."]}}